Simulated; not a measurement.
{"series": "The residual resistivity of Ti5Si3 (Mn5Si3 type) as it loses its order", "what_changes": "the long-range chemical order, and lastly the lattice", "about": "These values are gathered from the members' own records, and the series may have further members that aren't given here. A pair of members is compared in the methods that have both. The methods disagree on it if two put it in opposite orders, each by more than any stated margin, and it's otherwise too close to tell if one is within that margin. Signs are counted likewise. A percentage is null where the mean size is within the margin. Agreement between methods doesn't show that they're right.", "quantities": [{"quantity": "the residual resistivity, in µΩ·cm", "methods_and_checks": [{"for": ["an order of 0.76"], "about": "The Kubo–Greenwood formula on plane-wave DFT in VASP, with our own extrapolation from an added scattering rate η to none, in three random supercells of about 200 sites, with their atoms at rest after relaxations by a learned potential and then PBEsol. The cells' scatter leaves a value unsure by several per cent or more, in all the methods alike, so close members' order is unsure. We didn't calculate whether a crystal would hold so much disorder. We compared about 680 of our results with about 3 defects for each 100 sites, in PBEsol, with the dilute limit by another method and program, which they needn't match exactly. In hosts with ample carriers, about 530 defects with no spin gave a median of 0.99 times that limit, with four fifths between 0.78 and 1.22 times, and all between 0.3 and 2.5. Another 70 weak scatterers, whose limit is under 5 µΩ·cm, gave 0.8 to 2.3 times, and 34 that were run with spin 0.2 to 1.9. In semimetals and other hosts with few carriers, 46 gave 0.1 to 3.3 times. That leaves out the cases that we call unresolved and ten whose guests lay in another place, and no larger amount was compared. The functionals share these errors, so their spread is no bound on them. This method narrowly passed its lab check on crystals. r²SCAN (or PBEsol, for three with moments) was off by a factor of 1.32 on average, where our limit for passing is 1.35, against the measured residual resistivities of 21 crystals with 2 to 26% of vacancies or solutes. It gave 0.6 to 1.3 times the measured value, but 3.5 times for one nitride whose perfect crystal is unstable. It put in the right order all ten pairs that differ only in amount, and whose measured values differ by over 20%. None had interstitials or exchanged atoms, and none was of NiAl, TiN, Ru, Mo, Rh or Ir."}, {"for": ["amorphous"], "about": "The Kubo–Greenwood formula on plane-wave DFT in VASP, with our own extrapolation from an added scattering rate η to none, in three glasses of about 140 atoms that a learned potential quenched, with their atoms at rest after relaxations by a learned potential and then PBEsol. The cells' scatter leaves a value unsure by several per cent or more, in all the methods alike, so close members' order is unsure. We haven't tested the size of the glass's cell, or the speed of its quench. This method missed its lab check on glasses. r²SCAN (or PBEsol, for one with moments) was off by a factor of 1.5 on average, where our limit for passing is 1.35, against the measured resistivities of 14 amorphous alloys of transition metals with Si, Al or N. It was too low for 12 of them, and sevenfold too low for the richest in Si. It also put two of Ti with Si in the wrong order, among three pairs that differ only in composition. All were of two elements, only one had N, and none had Cu, Ru, Rh, Ir, B, C, O or two transition metals."}], "members": [{"member": "an order of 0.76", "note": "The perfect crystal should give zero, but gives 25 µΩ·cm in r²SCAN, 30 µΩ·cm in PBEsol and 31 µΩ·cm in LDA, as the fit can take low transitions between a crystal's own bands for scattering. But these cells' spectrum in PBEsol is flat on average up to 0.3 eV, and each method's value is within 10% of what its lowest 0.05 eV gives with no fit, so the fit probably doesn't err so here. The perfect crystal has few or slow carriers, which so few k-points sample poorly, so with few or weak defects the value may be off severalfold.", "r²SCAN": 203.0, "PBEsol": 193.0, "LDA": 191.0}, {"member": "amorphous", "r²SCAN": 208.0, "PBEsol": 198.0, "LDA": 196.0}], "agreement": {"margin": 2.0, "all methods": {"on_each_member's_sign": {"agree": 2, "disagree": 0}, "on_each_pair's_order": {"agree": 1, "disagree": 0}}, "PBEsol against r²SCAN": {"on_each_member's_sign": {"agree": 2, "disagree": 0}, "on_each_pair's_order": {"agree": 1, "disagree": 0}, "mean_difference": -10.0, "mean_absolute_difference_as_percent_of_the_mean_size": 4.9, "mean_absolute_difference_in_changes_between_members_as_percent_of_their_mean_size": 0.0}, "LDA against r²SCAN": {"on_each_member's_sign": {"agree": 2, "disagree": 0}, "on_each_pair's_order": {"agree": 1, "disagree": 0}, "mean_difference": -12.0, "mean_absolute_difference_as_percent_of_the_mean_size": 5.8, "mean_absolute_difference_in_changes_between_members_as_percent_of_their_mean_size": 0.0}}}]}